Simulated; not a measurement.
{"formula": "TbH3", "space_group": "P-3c1", "property": "surface energy and work function", "of": {"face": "(1 0 -1 0)", "termination": "H, with TbH2 at 0.12 Å beneath it as cut"}, "method": {"name": "r²SCAN on a slab", "program": "our DFT code", "known_error": "In our r²SCAN tests, work functions were 0.2 eV too low on average and up to 0.7 (37 faces of 16 crystals), and five elements' mean surface energies within 21% of measurement; compounds' are untested."}, "notes": ["The surface stress is rough: in our test on one face of a metal, it went from 0.8 to 1.9 N/m with the mesh and the thickness.", "The cut breaks 28.4 Tb–H (2.15 to 2.33 Å) and 19.0 Tb–Tb (3.65 Å) bonds per nm², for the two new faces together.", "The slab is bare and stoichiometric. A learned potential (PET-OMat) chose its cut and starting positions, from which r²SCAN relaxed it. A reconstruction may have been missed, and no other thickness was tried.", "The remaining notes are on the crystal's structure and ground state.", "Tb is calculated as trivalent, with its 4f electrons held in the core, so their moment and levels are left out. Its PAW file is pslibrary's, regenerated with an added f projector that was set by agreement with VASP."], "caution": "Some of these results are doubtful; see the notes after them.", "structure": {"cell": {"a": 6.362, "c": 6.635}, "sites": [["Tb", "6f", 0.3372, 0, 0.25], ["H", "2a", 0, 0, 0.25], ["H", "4d", "1/3", "2/3", 0.1869], ["H", "12g", 0.0309, 0.352, 0.9087]], "relaxed_in": "r²SCAN", "starting_structure": "a calculated one from the Materials Project", "slab": {"atoms": 48, "thickness_A": 11.0, "surface_cell": {"a": 6.36, "b": 6.64, "gamma": 90.0}}}, "values": {"surface_energy_J_per_m2": 1.14, "work_function_eV": null, "tensile_surface_stress_averaged_over_directions_N_per_m": 0.2, "outer_atoms_move_out_from_slab_middle_A": {"H": -0.26}}, "ground_state": {"method": "r²SCAN", "program": "our DFT code", "energy_above_hull_meV_per_atom": 0, "magnetic_order_without_4f_moments": "none"}, "notes_on_the_results": {"notes": ["The crystal has next to no gap, but the slab has one of 0.74 eV, and its Fermi level is taken at the middle of that. So its levels are unreliable, and aren't given as values.", "The remaining notes are on the crystal's structure and ground state.", "The ground state's bands, in r²SCAN, touch or overlap only slightly, and that functional can close a real gap."]}, "run_times": {"this_property": ["The learned potential PET-OMat, first guess at the structure, which DFT may not use (24 atoms): 9 s on 4 vCPUs (Intel Xeon).", "The learned potential PET-OMat, screening and relaxations of candidate slabs, 4 runs: from 2.7 min (at most 112 atoms, 1 face) to 7.4 min (at most 112 atoms, 10 faces) on 16 vCPUs (AMD EPYC), summing to 18 min.", "Our DFT code, r²SCAN relaxation in a fixed cell, 3 runs (cell with vacuum): from 14 s (48 atoms, 36 k-points, 5 steps) to 50 s (72 atoms, 24 k-points, 4 steps) on 16 vCPUs (AMD EPYC), summing to 89 s.", "Our DFT code, r²SCAN single point, 6 runs: from 13 s (48 atoms, 81 k-points, cell with vacuum) to 83 s (72 atoms, 54 k-points, cell with vacuum) on 16 vCPUs, summing to 3.4 min.", "Our DFT code, r²SCAN single point with band energies, 3 runs (cell with vacuum): from 20 s (48 atoms, 81 k-points, bands at 8 k-points) to 54 s (72 atoms, 54 k-points, bands at 17 k-points) on 16 vCPUs, summing to 1.8 min.", "Together these used 6.5 vCPU-hours.", "These runs were for 3 cuts of its faces together."]}}